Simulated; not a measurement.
{"formula": "SrO", "space_group": "Fm-3m", "property": "the gap in a hybrid that is tuned to an exact condition in this crystal", "method": {"name": "an optimally tuned hybrid, starting from the crystal as relaxed in r²SCAN", "program": "Our DFT code; Quantum ESPRESSO 7.5 and the patched development version 8.0dev_s227 for the tuning; Wannier90 4.0.3", "run_in": "an optimally tuned hybrid with spin–orbit coupling", "in_general": "It is a PBE-based variant of Wing et al.'s hybrid (arXiv:2012.03278). Exact exchange has a share 1/ε∞ at long range. At short range it is tuned until removing an electron from a valence Wannier function costs its level's depth. Elements beyond Ni bring spin–orbit coupling. On 16 simple solids' measured cells, ours missed measured gaps by 0.13 eV on average, 0.4 at worst, allowing for omitted zero-point motion. Quantum ESPRESSO gives the energies, Wannier90 the function, pydefect the images' term and our DFT code the bands. Our own scripts find the share and the function's level and spread, and take spin–orbit coupling and off-mesh edges from a simpler hybrid.", "caveats": ["With r²SCAN's permittivity in place of a hybrid's, this version's gaps lay 0.1 eV under the published method's on average in 16 solids, and 0.3 eV under at most."]}, "notes": ["The crystal as relaxed in r²SCAN was calculated, with no atom moved, in a hybrid based on PBE whose share of exact exchange changes smoothly with the distance between electrons, from one value to another, and is half-way at 1.3 Å. That distance, set by a range parameter of 0.2 per bohr, is held fixed. Quantum ESPRESSO and Wannier90 tuned the share, and our DFT code gave the bands.", "The share at short range was tuned on a Wannier function of the topmost isolated valence bands (3 per formula unit), the one whose mean level was highest in a first trial. Its centre is at O, and its spread is 1.36 Å²."], "values": {"band_gap_by_the_optimally_tuned_hybrid_in_eV": 5.73, "excess_of_the_least_direct_gap_over_the_band_gap_by_the_optimally_tuned_hybrid_in_eV": 0.08, "tuned_share_of_exact_exchange_at_short_range_in_%": 26.5, "spread_of_the_Wannier_function_that_it's_tuned_on_in_Å²": 1.36}, "structure": {"cell": {"a": 5.16}, "sites": [["Sr", "4a", 0, 0, 0], ["O", "4b", 0.5, 0.5, 0.5]], "relaxed_in": "r²SCAN", "starting_structure": "a measured one from the Crystallography Open Database"}, "notes_on_the_results": {"notes": ["At long range the share is 28.4%, the inverse of the electronic permittivity, which by perturbation theory in r²SCAN is 3.52.", "In exact theory, taking an electron out of the highest filled level costs just that level's depth. A solid's bands are too spread out to show whether a hybrid obeys this, so it is asked of the function. In a cell of 26 atoms, with 0.77 eV added for the hole's periodic images, taking the electron out cost 0.06 eV more than the depth at a share of 25%, and 0.18 eV less than the depth at a share of 31%. A straight line through those gives the tuned share, 26.5%. An error of a tenth in the images' term would move that by 2.0 points.", "Band gap in the tuned hybrid, with spin–orbit coupling: 5.73 eV, indirect, from Γ to X. The least direct gap is 5.81 eV, at X. Without the coupling the band gap is 5.75 eV."]}, "run_times": {"this_calculation": ["Our DFT code, r²SCAN DFPT permittivity and Born charges with their ground state (2 atoms, 7×7×7 k-mesh, 8×8×8 k-mesh for the field's response in a reduced basis): 13 s on 4 vCPUs (Intel Xeon).", "pydefect, image-charge correction: 1 s on 4 vCPUs (AMD EPYC).", "Our DFT code, PBE-based global hybrid single point with band energies (2 atoms, 5×5×5 k-mesh, bands at 3 k-points): 3 s on 16 vCPUs (AMD EPYC).", "Our DFT code, range-separated hybrid single point (2 atoms, 5×5×5 k-mesh): 2 s on 16 vCPUs (Intel Xeon).", "Our DFT code, r²SCAN+SOC single point with band energies (2 atoms, 6×6×6 k-mesh, with a search for the band edges over many further k-points): 4 s on 4 vCPUs (Intel Xeon).", "Our DFT code, PBE-based global hybrid+SOC single point with band energies (2 atoms, 5×5×5 k-mesh, bands at 1 k-point): 24 s on 16 vCPUs (Intel Xeon)."]}}